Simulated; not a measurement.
{"formula": "RhPd14Sb", "space_group": "Amm2", "property": "Bader charges", "method": {"name": "r²SCAN, with Bader's analysis of the density", "program": "our DFT code", "known_error": "In our tests on over 100 crystals, our DFT code's and VASP's mean charges of an element differed by 0.01 e in the median, and by about 0.3 e at most, in perchlorates, where our DFT code's match a calculation with all the electrons."}, "notes": ["Sites are numbered by element in the order of the structure's list, and are given only where an element's atoms differ by 0.05 e or more.", "A Bader charge is not an oxidation state: in a salt it's usually smaller, and in an alloy it also counts how the atoms share the space.", "Our own script averages the atoms' charges, and gives any maximum of the density on a bond between two like atoms of a non-metal or metalloid to those atoms.", "Electrons between the atoms, as in an electride, count as an atom's unless the density has a maximum there.", "The values leave out spin–orbit coupling.", "The remaining notes are on the crystal's structure and ground state.", "The magnetic orders were compared without spin–orbit coupling, which is strong on Rh, and can change which is lowest.", "r²SCAN can give a metal moments that are too large, or that the real one lacks, and can choose the wrong order."], "values": {"mean_charges_e": {"Rh": -0.02, "Pd": -0.05, "Sb": 0.74}, "charges_of_unlike_sites_e": {"Pd1": -0.03, "Pd2": -0.03, "Pd3": -0.02, "Pd4": -0.06, "Pd5": -0.12, "Pd6": -0.01, "Pd7": -0.06}, "mean_basin_volumes_Å3": {"Rh": 15.1, "Pd": 15.1, "Sb": 15.9}}, "structure": {"cell": {"a": 9.102, "b": 5.543, "c": 9.629}, "sites": [["Rh", "2a", 0, 0, 0], ["Pd", "2b", 0.5, 0, 0.1674], ["Pd", "2b", 0.5, 0, 0.6676], ["Pd", "4c", 0.2503, 0, 0.8356], ["Pd", "4c", 0.2512, 0, 0.3346], ["Pd", "4d", 0, 0.249, 0.752], ["Pd", "4e", 0.5, 0.2498, 0.9176], ["Pd", "8f", 0.2487, 0.2489, 0.0841], ["Sb", "2a", 0, 0, 0.5001]], "relaxed_in": "r²SCAN", "starting_structure": "a calculated one from the Alexandria database"}, "ground_state": {"method": "r²SCAN", "program": "our DFT code", "energy_above_hull_meV_per_atom": 40, "magnetic_order": "ferromagnetic"}, "run_times": {"this_property": ["Our DFT code, r²SCAN single point with Bader charges (16 atoms, 1,008 k-points, spin-polarised): 3.5 min on 16 vCPUs (AMD EPYC)."]}}